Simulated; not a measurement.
{"formula": "KO3", "space_group": "I4/mcm", "property": "orbital make-up of the electronic states", "method": {"name": "r²SCAN, with Löwdin's projections of the states", "program": "our DFT code", "known_error": "In our tests on 61 crystals, our DFT code and VASP agreed within 0.05 eV on a centre and 1 point on a share nine times in ten, but another choice of orbitals often changes a share by 10 to 60% of itself, and typically moves a centre by 0.1 eV, or by 0.3 for an early metal's d and 0.7 for a metal's p."}, "notes": ["Our DFT code projects the states on free atoms' orbitals, made orthogonal by Löwdin's method, and our own script averages over energy, so counts and shares are approximate.", "A shell's centre is the mean energy of the middle 80% of its filled states, over all its element's atoms, and its marks are the means around their 10% and 90% points. Its count includes its share of the bonds, so a formally empty shell has one too.", "What a shell has below the lowest energy that is counted, as in the 2s bands of N, O and F, is left out, so its count can be short.", "Energies are from the valence-band top, and states are counted down to −12 eV, or −17 for K 3p. A shell may have gaps between its marks, so its centre is a mean and needn't be a level. Weight in a distant band can pull a mark far out, and the centre too.", "The shares of the highest filled and the lowest empty state are means over any states that are degenerate with them. Those within 0.3 eV can differ, since a flatter band nearby can outweigh that state.", "The rest of the states lies in shells that aren't named, such as most elements' outer s, or in no orbital, as between the atoms. Most metals' empty p shells aren't projected on, so their neighbours' counts and shares take in part of that weight.", "The remaining notes are on the crystal's structure and ground state.", "Where the moments lie on non-metals, the gap in r²SCAN can be far narrower than a hybrid functional's.", "r²SCAN can choose the wrong magnetic order, or give one to a crystal that really has none."], "structure": {"cell": {"a": 8.614, "c": 7.066}, "sites": [["K", "4a", 0, 0, 0.25], ["K", "4b", 0, 0.5, 0.25], ["O", "8h", 0.22, 0.72, 0], ["O", "16k", 0.0665, 0.7507, 0]], "relaxed_in": "r²SCAN", "starting_structure": "a measured one from the Crystallography Open Database"}, "values": {"filled_shells": {"K 3p": {"electrons_per_atom": 6.0, "centre_eV": -11.96, "lower_mark_eV": -12.2, "upper_mark_eV": -11.8}, "O 2p": {"electrons_per_atom": 4.0, "centre_eV": -3.75, "lower_mark_eV": -7.5, "upper_mark_eV": -0.7}}, "shares_within_0.3_eV_of_the_valence_band_top_percent": {"O 2p": 98, "the rest": 2}, "shares_within_0.3_eV_of_the_conduction_band_bottom_percent": {"O 2p": 97, "the rest": 3}, "shares_of_the_highest_filled_state_percent": {"O 2p": 99, "the rest": 1}, "shares_of_the_lowest_empty_state_percent": {"O 2p": 95, "the rest": 5}}, "ground_state": {"method": "r²SCAN", "program": "our DFT code", "energy_above_hull_meV_per_atom": 45, "magnetic_order": "antiferromagnetic"}, "notes_on_the_results": {"notes": ["The highest energy at which K 3p holds most of the states is −11.61 eV, and the next band begins 3.90 eV above that."]}, "run_times": {"this_property": ["Our DFT code, r²SCAN single point with density of states (16 atoms, 5×5×5 k-mesh, 10×10×10 k-mesh for the density of states, spin-polarised): 42 s on 16 vCPUs (AMD EPYC)."]}}